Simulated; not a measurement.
{"formula": "Ba2CuSi2O7", "space_group": "P-42_1m", "property": "band gap", "method": {"name": "HSE06, without phonons or spin–orbit coupling", "program": "dft", "known_error": "In our tests on nine magnetic oxides of copper, HSE06's gap was always wider than the measured one, by 1.4 eV on average."}, "notes": ["Excitations within a partly filled d shell can absorb light far below this gap.", "The remaining notes are on the crystal's structure and ground state.", "r²SCAN can choose the wrong magnetic order, or give one to a crystal that really has none."], "values": {"band_gap_eV": 3.92, "gap_type": "indirect, but nearly direct", "valence_top_at": "R", "conduction_bottom_at": "A", "least_direct_gap_eV": 3.93, "least_direct_gap_at": "R", "sizes_of_the_largest_moments_within_atomic_spheres_μB": {"Cu": 0.77}}, "structure": {"cell": {"a": 8.33, "c": 5.282}, "sites": [["Ba", "4e", 0.1671, 0.6671, 0.4916], ["Cu", "2a", 0, 0, 0], ["Si", "4e", 0.3658, 0.8658, 0.0235], ["O", "2c", 0, 0.5, 0.8718], ["O", "4e", 0.3662, 0.8662, 0.7202], ["O", "8f", 0.0789, 0.1974, 0.8459]], "relaxed_in": "r²SCAN", "starting_structure": "a measured one from the Crystallography Open Database"}, "ground_state": {"method": "r²SCAN", "program": "dft", "energy_above_hull_meV_per_atom": 25, "band_gap_eV": 1.56, "magnetic_order": "antiferromagnetic"}, "run_times": {"this_property": ["HSE06 single point with band energies (24 atoms, 36 k-points, bands at 5 k-points, spin-polarised): 8.3 min on 16 vCPUs (Intel Xeon)."]}}